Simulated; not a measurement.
{"formula": "HgTe", "space_group": "F-43m", "property": "the elastic constants, and the bulk, shear and Young's moduli, in HSE06", "method": {"name": "small strains in HSE06, starting from the crystal as relaxed in HSE06", "program": "dft", "run_in": "HSE06", "as_run": ["The DFT code strained the relaxed crystal in HSE06. Its stresses are corrected for a coarse k-mesh by runs of r²SCAN. r²SCAN has next to no gap there, so that correction is rough."], "in_general": "The crystal is relaxed in HSE06, with D3 dispersion if its ground state is in HSE06+D3 or has layers, chains or molecules, and strained slightly along each independent direction, in its magnetic order. Each cell's atoms are relaxed on a coarse k-mesh, and r²SCAN's change of stress on a fine one corrects for that, except in magnetic, correlated or nearly gapless insulators. The moduli are Hill's means at 0 K. The DFT code relaxes the crystal and each strained cell's atoms, and gives the stresses. Our own scripts combine them and fit the constants."}, "caution": "Some of these results are doubtful; see the notes after them.", "structure": {"cell": {"a": 6.564}, "sites": [["Hg", "4a", 0, 0, 0], ["Te", "4c", 0.25, 0.25, 0.25]], "relaxed_in": "HSE06", "starting_structure": "a measured one from the Crystallography Open Database"}, "values": {"bulk_modulus_in_HSE06_in_GPa": 41, "shear_modulus_in_HSE06_in_GPa": 16, "Young's_modulus_in_HSE06_in_GPa": 42}, "notes_on_the_results": {"notes": ["The DFT code strained the relaxed crystal in HSE06. Its stresses are corrected for a coarse k-mesh by runs of r²SCAN. r²SCAN has next to no gap there, so that correction is rough.", "Elastic constants in GPa (atoms relaxed under strains of about 2%): C₁₁ = 52.6, C₁₂ = 34.5, C₄₄ = 22.5.", "A polycrystal, by Hill's mean: bulk modulus 40.5 GPa, shear modulus 15.6 GPa, Young's modulus 41.5 GPa, Poisson's ratio 0.33.", "With 1,000 k-points on the coarse mesh in place of 729, the bulk and shear moduli are 40.5 and 15.6 GPa, and single strains' stiffnesses move by up to 1%.", "Held at the hybrid's lattice and not its own, and with its atoms relaxed, r²SCAN gives a bulk modulus of 40.9 GPa and a shear modulus of 13.7 GPa."], "on_the_method": {"caveats": ["With 1,000 k-points on the coarse mesh in place of 729, the bulk and shear moduli are 40.5 and 15.6 GPa, and single strains' stiffnesses move by up to 1%."]}}, "run_times": {"this_calculation": ["r²SCAN relaxation in a fixed cell for the elastic constants (2 atoms, 18×18×18 k-mesh, 1 step): 39 s on 4 vCPUs (Intel Xeon).", "r²SCAN relaxation in a fixed cell for the elastic constants, 2 runs (2 atoms, 18×18×18 k-mesh, 3 steps): 27 to 35 s each on 16 vCPUs (AMD EPYC).", "HSE06 relaxation in a fixed cell for the elastic constants, 2 runs (2 atoms, 9×9×9 k-mesh): 1.8 min (2 steps) and 7.0 min (3 steps) on 16 vCPUs (Intel Xeon).", "r²SCAN single point for the elastic constants, 6 runs (2 atoms): from 5 s (9×9×9 k-mesh) to 32 s (18×18×18 k-mesh) on 4 vCPUs (Intel Xeon), summing to 90 s.", "HSE06 single point for the elastic constants, 2 runs (2 atoms, 10×10×10 k-mesh): 2.9 min each on 16 vCPUs (AMD EPYC).", "Together these used 4.3 vCPU-hours."]}}